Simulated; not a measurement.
{"formula": "Mg6Ir11B6", "space_group": "Pmmm", "property": "Mössbauer parameters", "of": {"nucleus": "193Ir"}, "method": {"name": "r²SCAN", "program": "dft", "known_error": "These runs use's own PAW data, which differ from the ground state's."}, "notes": ["Spin–orbit coupling is left out, which can move the gradients at and beside Ir. In our tests it moved some heavy elements' by next to nothing, and Bi's in Bi₂Se₃ by over half."], "caution": "Some of these results are doubtful; see the notes after them.", "values": {"sites": {"Ir1": {"isomer_shift_mm_per_s": -0.3, "quadrupole_splitting_mm_per_s": 0.98, "Vzz_1e21_V_per_m2": 5.92, "asymmetry": 0.65, "Vzz_axis": "along c"}, "Ir2": {"isomer_shift_mm_per_s": -0.54, "quadrupole_splitting_mm_per_s": 0.97, "Vzz_1e21_V_per_m2": 5.91, "asymmetry": 0.64, "Vzz_axis": "along c"}, "Ir3": {"isomer_shift_mm_per_s": -0.18, "quadrupole_splitting_mm_per_s": -2.52, "Vzz_1e21_V_per_m2": -15.4, "asymmetry": 0.62, "Vzz_axis": "along a"}, "Ir4": {"isomer_shift_mm_per_s": -0.5, "quadrupole_splitting_mm_per_s": 1.47, "Vzz_1e21_V_per_m2": 9.55, "asymmetry": 0.04, "Vzz_axis": "along b"}}, "mean_isomer_shift_mm_per_s": -0.37}, "structure": {"cell": {"a": 2.912, "b": 8.684, "c": 11.512}, "sites": [["Mg", "1a", 0, 0, 0], ["Mg", "1g", 0, 0.5, 0.5], ["Mg", "2m", 0, 0.3476, 0], ["Mg", "2q", 0, 0, 0.2952], ["Ir", "1d", 0.5, 0, 0.5], ["Ir", "2t", 0.5, 0.5, 0.1914], ["Ir", "4v", 0.5, 0.1769, 0.1449], ["Ir", "4v", 0.5, 0.278, 0.3762], ["B", "2n", 0, 0.1911, 0.5], ["B", "4u", 0, 0.3147, 0.2306]], "relaxed_in": "r²SCAN", "starting_structure": "a guess, made by putting other elements into another crystal's structure, and relaxing or resizing it with learned potentials"}, "ground_state": {"method": "r²SCAN", "program": "dft", "energy_above_hull_meV_per_atom": 0, "magnetic_order": "none"}, "notes_on_the_results": {"notes": ["The parameters are for atoms at rest. Velocities are for the γ ray of 73 keV. The splitting has the sign of eQVzz, for the ground level's tabulated quadrupole moment Q of +751 mb (Stone, IAEA, INDC(NDS)-0833, 2021). A site's number counts its element's sites in the structure's order.", "At Ir1, a coarser mesh of k-points changes the quadrupole splitting by 0.07 mm/s.", "At Ir2, a coarser mesh of k-points changes the quadrupole splitting by 0.09 mm/s.", "At Ir3, a coarser mesh of k-points changes the quadrupole splitting by 0.25 mm/s.", "By Löwdin's projections in the DFT code, Ir1's d orbitals hold 8.07 electrons, and dxy + dx²−y² − (dxz + dyz)/2 − dz² is −0.54, with z along the axis of Vzz; Ir3's d orbitals hold 8.29 electrons, and dxy + dx²−y² − (dxz + dyz)/2 − dz² is +0.11, with z along the axis of Vzz; Ir4's d orbitals hold 8.02 electrons, and dxy + dx²−y² − (dxz + dyz)/2 − dz² is −0.36, with z along the axis of Vzz. These counts move charge from anions to cations, so they compare only between sites with like neighbours, and to about 0.03 electron. A positive imbalance makes Vzz more positive, but uneven p orbitals, which aren't counted, often outweigh it.", "The isomer shift is against Ir metal, from the density at the nucleus by a straight line that is fitted to the measured shifts of 7 sites. So few sites make the known error itself unsure, and five of them are complex ions, which we calculated in salts of our own choice."]}, "run_times": {"this_property": ["r²SCAN single point with electric field gradients (23 atoms, 640 k-points): 2.3 min on 4 vCPUs (Intel Xeon).", "r²SCAN single point with electric field gradients on a coarser k-mesh as a check (23 atoms, 288 k-points): 2.4 min on 4 vCPUs (Intel Xeon).", "r²SCAN single point (23 atoms, 288 k-points): 28 s on 16 vCPUs (Intel Xeon).", "Together these used 26 vCPU-minutes."]}}